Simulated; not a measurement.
{"formula": "MgCd4S5", "space_group": "R3m", "property": "Seebeck coefficient against doping and temperature", "of": {"carriers": "electrons"}, "method": {"name": "Boltzmann equation at a constant relaxation time, on r²SCAN's bands with spin–orbit coupling and without rVV10", "program": "The DFT code and BoltzTraP2 26.3.1", "known_error": "In our only tests with gaps over 1 eV in r²SCAN, on three oxides and TiCoSb, whose gaps reach 2.2 eV, it fell short of all 14 measured coefficients, typically by a third. Our checks add no k-points between the lines that a note describes, so a value can occasionally be off by several times what they show, above all where many bands cross near an edge, as in a supercell."}, "notes": ["Each mass is that of one parabolic band with as many electrons and the same conductivity or Seebeck coefficient.", "The values without an axis are for grains of all orientations side by side.", "While one sign of carrier conducts, the coefficient depends on how the relaxation time changes with energy, and not on its length. The second set of values has scattering in proportion to the density of states, which in doped crystals missed measurements by more, nearly always falling short, and sometimes had the wrong sign.", "The highest power factor is sought among the dopings of 10¹⁷ to 10²¹ per cm³ that give the coefficient the carriers' own sign, and leave the Fermi level within 0.5 eV of the gap.", "Doping only moves the Fermi level in the static crystal's bands, which is crude at 10²¹ per cm³. Phonon drag and polarons are left out, and whether the crystal can be so doped or so heated isn't calculated.", "The remaining notes are on the crystal's structure and ground state.", "The gap in r²SCAN+rVV10 is typically 20 to 30% too narrow, by our tests."], "caution": "Some of these results are doubtful; see the notes after them.", "structure": {"cell": {"a": 4.108, "c": 50.325}, "sites": [["Mg", "3a", 0, 0, 0], ["Cd", "3a", 0, 0, 0.2], ["Cd", "3a", 0, 0, 0.398], ["Cd", "3a", 0, 0, 0.6008], ["Cd", "3a", 0, 0, 0.7991], ["S", "3a", 0, 0, 0.1497], ["S", "3a", 0, 0, 0.3476], ["S", "3a", 0, 0, 0.5506], ["S", "3a", 0, 0, 0.7488], ["S", "3a", 0, 0, 0.9515]], "relaxed_in": "r²SCAN+rVV10", "starting_structure": "a calculated one from the Alexandria database"}, "values": {"net_doping_per_cm3": [1e+18, 1e+19, 1e+20, 1e+21], "seebeck_coefficient_microvolt_per_K": {"300 K": [-281, -112, -28, null], "600 K": [-372, -186, -55, null], "900 K": [-426, -234, -80, null]}, "seebeck_coefficient_with_scattering_by_density_of_states_microvolt_per_K": {"300 K": [-234, -75, -5, null], "600 K": [-318, -135, -19, null], "900 K": [-369, -178, -36, null]}, "seebeck_coefficient_by_axis_microvolt_per_K": {"a": {"300 K": [-282, -113, -32, null], "600 K": [-374, -188, -63, null], "900 K": [-430, -239, -90, null]}, "c": {"300 K": [-281, -111, -17, null], "600 K": [-368, -181, -33, null], "900 K": [-416, -222, -51, null]}}, "conductivity_over_relaxation_time_1e18_per_ohm_m_s": {"300 K": [0.14, 1.3, 10, null], "600 K": [0.13, 1.3, 9.7, null], "900 K": [0.12, 1.2, 9.2, null]}, "conductivity_over_relaxation_time_by_axis_1e18_per_ohm_m_s": {"a": {"300 K": [0.15, 1.4, 11, null], "600 K": [0.14, 1.3, 11, null], "900 K": [0.13, 1.2, 10, null]}, "c": {"300 K": [0.13, 1.3, 8.3, null], "600 K": [0.12, 1.2, 7.6, null], "900 K": [0.11, 1.0, 6.9, null]}}, "undoped_seebeck_coefficient_microvolt_per_K": {"900 K": -760}, "undoped_seebeck_coefficient_with_scattering_by_density_of_states_microvolt_per_K": {"900 K": -1007}, "undoped_seebeck_coefficient_by_axis_microvolt_per_K": {"a": {"900 K": -682}, "c": {"900 K": -972}}, "undoped_conductivity_over_relaxation_time_1e18_per_ohm_m_s": {"900 K": 7.2e-05}, "undoped_conductivity_over_relaxation_time_by_axis_1e18_per_ohm_m_s": {"a": {"900 K": 7.9e-05}, "c": {"900 K": 5.8e-05}}, "undoped_carriers_of_each_sign_per_cm3": {"900 K": 520000000000000.0}, "fermi_level_above_the_conduction_band_bottom_eV": {"300 K": [-0.02, 0.08, 0.34, null], "600 K": [-0.09, 0.05, 0.33, null], "900 K": [-0.19, 0.0, 0.32, null]}, "conductivity_mass_in_electron_masses": {"300 K": [0.2, 0.21, 0.28, null], "600 K": [0.21, 0.22, 0.29, null], "900 K": [0.23, 0.24, 0.3, null]}, "seebeck_mass_in_electron_masses": {"300 K": [0.19, 0.19, 0.2, null], "600 K": [0.19, 0.2, 0.2, null], "900 K": [0.2, 0.2, 0.2, null]}, "highest_power_factor_over_relaxation_time_1e10_W_per_m_K2_s": {"300 K": 1.7, "600 K": 4.6, "900 K": 7.7}, "doping_at_that_power_factor_per_cm3": {"300 K": 7e+18, "600 K": 2e+19, "900 K": 3e+19}, "seebeck_coefficient_at_that_power_factor_microvolt_per_K": {"300 K": -136, "600 K": -140, "900 K": -152}, "gap_of_these_bands_eV": 1.82}, "ground_state": {"method": "r²SCAN+rVV10", "program": "dft", "energy_above_hull_meV_per_atom": 16, "magnetic_order": "none"}, "notes_on_the_results": {"notes": ["The bands have a gap of 1.82 eV, against a gap of 1.83 eV without spin–orbit coupling.", "The sums count the calculated bands' states within 1.2 eV of the band edges, with BoltzTraP2's limit on the Fermi function's argument (fd._FD_XMAX) set to 60. For the second set, our script finds the mean squared velocity at each energy in bins of 0.005 meV, on up to eight randomly shifted k-meshes.", "BoltzTraP2 interpolated the bands from 617 k-points that symmetry leaves distinct, and misses further points near the edges by about 1 meV. The crystal's lattice planes lie up to 16.8 Å apart, so each k-point near a band edge was put on a line of 16 across the zone, at right angles to those planes. As a check, the sums were repeated with lines of half as many, and with a Fourier series that is smoother from one line to the next, each time with other random shifts. That changes the given tables of Seebeck coefficients and conductivities by 1% or less, with a coefficient's size taken as at least 86 μV/K and at most 500.", "The undoped values hang on the gap, and the coefficient above all on the assumption that electrons and holes have the same relaxation time. At 900 K they hold only for a perfect crystal, since a real one's defects can outnumber so few carriers. At 300 and 600 K so few carriers cross the gap that they aren't given.", "A null Seebeck coefficient at one doping is where the Fermi level would lie over 0.5 eV beyond the gap, which wasn't calculated."]}, "run_times": {"this_property": ["r²SCAN single point, 2 runs (10 atoms): 7 s (49 k-points) and 14 s (196 k-points) on 4 vCPUs (AMD EPYC).", "r²SCAN single point with band energies, 2 runs (10 atoms, 49 k-points): 8 s (bands at 3 k-points) and 14 s (bands at 28 k-points) on 4 vCPUs (AMD EPYC).", "r²SCAN+SOC single point with band energies, 6 runs (10 atoms, 49 k-points): from 17 s (bands at 27 k-points) to 2.1 min (bands at 181 k-points) on 16 vCPUs, summing to 5.0 min.", "BoltzTraP2, band interpolation and Boltzmann transport, 3 runs (10 atoms, 24 bands): from 50 s (317 irreducible k-points) to 80 s (617 irreducible k-points) on 4 vCPUs (AMD EPYC), summing to 3.0 min.", "Together these used 95 vCPU-minutes."]}}